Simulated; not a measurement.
{"formula": "Mg3AsN", "space_group": "P4/mbm", "property": "Seebeck coefficient against doping and temperature", "of": {"carriers": "electrons"}, "method": {"name": "Boltzmann equation at a constant relaxation time, on HSE06's bands with spin–orbit coupling, as our own script fitted them to its levels and r²SCAN's", "program": "The DFT code and BoltzTraP2 26.3.1", "known_error": "In our only tests with gaps over 1 eV in r²SCAN, on three oxides and TiCoSb, whose gaps reach 2.2 eV, it fell short of all 14 measured coefficients, typically by a third."}, "notes": ["BoltzTraP2 interpolated the bands from 176 k-points that symmetry leaves distinct, and misses further points near the edges by about 1 meV.", "Each mass is that of one parabolic band with as many electrons and the same conductivity or Seebeck coefficient.", "The values without an axis are for grains of all orientations side by side.", "While one sign of carrier conducts, the coefficient depends on how the relaxation time changes with energy, and not on its length. The second set of values has scattering in proportion to the density of states, which in doped crystals missed measurements by more, nearly always falling short, and sometimes had the wrong sign.", "The highest power factor is sought among the dopings of 10¹⁷ to 10²¹ per cm³ that give the coefficient the carriers' own sign, and leave the Fermi level within 0.5 eV of the gap.", "Doping only moves the Fermi level in the static crystal's bands, which is crude at 10²¹ per cm³. Phonon drag and polarons are left out, and whether the crystal can be so doped or so heated isn't calculated.", "The remaining notes are on the crystal's structure and ground state.", "The gap in r²SCAN is typically 20 to 30% too narrow, by our tests."], "values": {"net_doping_per_cm3": [1e+18, 1e+19, 1e+20, 1e+21], "seebeck_coefficient_microvolt_per_K": {"300 K": [-462, -272, -118, -34], "600 K": [-574, -378, -195, -66], "900 K": [-636, -439, -248, -96]}, "seebeck_coefficient_with_scattering_by_density_of_states_microvolt_per_K": {"300 K": [-376, -192, -72, -18], "600 K": [-495, -301, -135, -37], "900 K": [-562, -366, -184, -56]}, "seebeck_coefficient_by_axis_microvolt_per_K": {"a": {"300 K": [-465, -276, -123, -34], "600 K": [-580, -384, -200, -67], "900 K": [-642, -444, -253, -97]}, "c": {"300 K": [-458, -266, -112, -33], "600 K": [-566, -369, -187, -65], "900 K": [-628, -430, -241, -94]}}, "conductivity_over_relaxation_time_1e18_per_ohm_m_s": {"300 K": [0.089, 0.89, 8.7, 80], "600 K": [0.087, 0.87, 8.6, 79], "900 K": [0.085, 0.85, 8.4, 78]}, "conductivity_over_relaxation_time_by_axis_1e18_per_ohm_m_s": {"a": {"300 K": [0.076, 0.76, 7.7, 77], "600 K": [0.077, 0.77, 7.8, 76], "900 K": [0.077, 0.77, 7.8, 75]}, "c": {"300 K": [0.12, 1.1, 11, 86], "600 K": [0.11, 1.1, 10, 86], "900 K": [0.099, 0.99, 9.7, 85]}}, "fermi_level_above_the_conduction_band_bottom_eV": {"300 K": [-0.06, 0.0, 0.1, 0.36], "600 K": [-0.2, -0.08, 0.07, 0.36], "900 K": [-0.35, -0.17, 0.02, 0.34]}, "conductivity_mass_in_electron_masses": {"300 K": [0.31, 0.32, 0.32, 0.35], "600 K": [0.32, 0.33, 0.33, 0.36], "900 K": [0.33, 0.33, 0.34, 0.36]}, "seebeck_mass_in_electron_masses": {"300 K": [0.78, 0.81, 0.96, 1.1], "600 K": [0.94, 0.94, 0.99, 1.1], "900 K": [1.0, 1.0, 1.0, 1.1]}, "highest_power_factor_over_relaxation_time_1e10_W_per_m_K2_s": {"300 K": 12, "600 K": 38, "900 K": 73}, "doping_at_that_power_factor_per_cm3": {"300 K": 1e+20, "600 K": 3e+20, "900 K": 7e+20}, "seebeck_coefficient_at_that_power_factor_microvolt_per_K": {"300 K": -102, "600 K": -116, "900 K": -118}, "gap_of_these_bands_eV": 2.18}, "structure": {"cell": {"a": 5.942, "c": 4.213}, "sites": [["Mg", "2a", 0, 0, 0], ["Mg", "4h", 0.2289, 0.7289, 0.5], ["As", "2d", 0, 0.5, 0], ["N", "2b", 0, 0, 0.5]], "relaxed_in": "r²SCAN", "starting_structure": "a calculated one from the Open Quantum Materials Database"}, "ground_state": {"method": "r²SCAN", "program": "dft", "energy_above_hull_meV_per_atom": 0, "magnetic_order": "none"}, "notes_on_the_results": {"notes": ["The bands are r²SCAN's, corrected by a fit to HSE06's own levels at 39 k-points. Near the edges the fit misses a point that is left out of it by about 2 meV, on average.", "The bands have a gap of 2.18 eV, against a gap of 1.96 eV in r²SCAN with spin–orbit coupling.", "Within 0.3 eV of their bottom, the conduction bands have minima at Γ (one valley, shared by 2 bands), at A (one valley, shared by 2 bands, 0.04 eV higher), at Γ (one valley, 0.09 eV higher) and at Γ (one valley, 0.16 eV higher). Valleys with a barrier of under 15 meV between them count as one."]}, "run_times": {"this_property": ["r²SCAN+SOC single point with band energies, 4 runs (10 atoms, 72 k-points): from 6 s (bands at 36 k-points) to 11 s (bands at 73 k-points) on 16 vCPUs (AMD EPYC), summing to 33 s.", "r²SCAN+SOC single point with band energies, 2 runs (10 atoms, 72 k-points): 21 s (bands at 3 k-points) and 24 s (bands at 9 k-points) on 4 vCPUs (Intel Xeon).", "Gaussian-process model of a hybrid's correction to the bands, 3 runs: 1 s each on 4 vCPUs (Intel Xeon), summing to 3 s.", "HSE06+SOC single point with band energies, 2 runs (10 atoms, 36 k-points, light settings): 31 s (bands at 12 k-points) and 46 s (bands at 18 k-points) on 16 vCPUs (AMD EPYC).", "BoltzTraP2, band interpolation and Boltzmann transport (10 atoms, 10 bands, 176 irreducible k-points): 8 s on 4 vCPUs (AMD EPYC).", "BoltzTraP2, band interpolation and search for valleys (10 atoms, 10 bands, 176 irreducible k-points): 7 s on 4 vCPUs (AMD EPYC).", "Together these used 34 vCPU-minutes."]}}